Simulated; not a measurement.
{"property": "adsorption energy", "adsorbate": "WCl5", "adsorbate_name": "tungsten pentachloride", "adsorbate_formula": "Cl5W", "surface": "a free monolayer of MoS₂", "series": ["Adsorption of compounds of W on a free monolayer of MoS₂, changing the ligands", "Adsorption of the compounds MCl5 on a free monolayer of MoS₂, changing the central atom M", "Adsorption of WCl5 on layered materials, changing the material"], "definition": "The energy of the slab with one adsorbate, less those of the relaxed clean slab and the free adsorbate, so that a negative one means binding. It has no zero-point, thermal or spin–orbit term.", "method": "Plane-wave PAW DFT, with a dipole correction and Gaussian smearing of 0.01 eV, extrapolated to none. r²SCAN+rVV10 relaxed the slabs at a cutoff of 570 eV with a shifted 2×2 mesh. rev-vdW-DF2, RPBE-D3, HSE06-D3 and ωB97M-V are self-consistent single points on those structures, at 510 eV (570 for ωB97M-V). D3 is the dftd3 library's, with zero damping for RPBE and Becke–Johnson damping for HSE06. The free adsorbate is in a box, at Γ. The DFT code's cutoffs are the middle of a smooth edge, and its single points have its search for lower electronic states. Its runs with the adsorbate are spin-polarised, with the total moment held.", "slab": "The sheet has the bulk crystal's lattice, and one atom is held so that it can't drift. Its cell has 32 S and 16 Mo, and one adsorbate on one side, which is 0.72 per nm².", "search": "The learned potential PET-MAD with D3 and another learned potential proposed poses from 208 starts and 48 further moves. DFT took a few steps in 11 trials, and went on to relax 5. The search was for the whole molecule, and didn't look for its reactions, whose products may lie much lower. Starts were put in contact, so a barrier may lie between the gas and a structure here.", "known_errors": "Against 9 measured energies of hydrocarbons, N₂ and CO on graphite or graphene, r²SCAN+rVV10 passed our check. It missed them by 0.01 eV on average (3% of their mean), and changes between like cases by 0.02 eV (7%). The other methods' errors in the energies were 6% in rev-vdW-DF2 and 6% in RPBE-D3. None of those adsorbates had Cl or W, so this case counts as unchecked. In 76 adsorptions of molecules on silicon and, less often, its oxide and nitride, mostly weak ones, the mean differences from our values corrected to CCSD(T) were 8% (0.05 eV) for r²SCAN+rVV10, 10% for rev-vdW-DF2, 12% for ωB97M-V, 15% for RPBE-D3 and 17% for HSE06-D3. In 70 random cases, two searches that were at least as thorough as this one differed by over 0.05 eV in five (by up to 1.2 eV, or about 50%), and in a sixth only one of them found a minimum with the molecule whole. So a lower structure is missed in a few per cent or more. In 25 cases, 1.3 to 2 times the area moved the energy by 0.02 eV on average (1%), and 0.19 at most. In 27 cases on nine crystalline faces, a slab half as thick again moved it by 0.01 eV on average (1%) and 0.08 at most, but on rutile TiO₂(110) the thickness moved it by up to 0.3 eV (12%).", "adsorption_energy_eV": {"r²SCAN+rVV10": -0.47, "rev-vdW-DF2": -0.45, "RPBE-D3": -0.55, "HSE06-D3": -0.8, "ωB97M-V": -0.56}, "agreement": "The 5 functionals agree on the sign. They span 0.35 eV, or 74% of r²SCAN+rVV10's value.", "in_r²SCAN+rVV10": {"geometry": {"about": "A bond here is a distance within 0.4 Å of the sum of two covalent radii, or 0.3 Å with H.", "binding": "No atom of it is within bonding distance of the surface, and it has no ordinary hydrogen bond.", "pair_that_comes_nearest_to_a_bond_ang": {"adsorbate Cl to surface S": 3.52}, "height_of_its_lowest_Cl_over_the_outermost_S_ang": 3.14, "its_most_changed_bonds_free_and_adsorbed_ang": {"W–Cl": [[2.225, 2.236], [2.234, 2.227], [2.31, 2.314], [2.237, 2.235]]}, "largest_move_in_the_slab_but_for_H_ang": {"S": 0.0}, "shortest_distance_to_its_periodic_images_ang": 8.93}, "parts_of_the_energy_eV": {"straining_the_slab": 0.0, "straining_the_adsorbate": 0.0, "joining_the_two_in_those_shapes": -0.47}, "rVV10's_term_within_the_whole_eV": -0.36, "bader_charges_e": {"net_on_the_adsorbate's_atoms": -0.02}, "dipole_of_the_free_adsorbate_debye": 0.58, "shift_of_the_vacuum_level_on_adsorption_eV": -0.12, "moments_muB": {"free_adsorbate": 1.0, "clean_slab": 0.0, "slab_with_the_adsorbate": 1.0, "of_which_on_the_adsorbate_by_hirshfeld": 0.99}, "vibrations": {"about": "Harmonic and unscaled. The slab is fixed. Modes against the surface are rough, and those under 100 cm⁻¹ aren't listed.", "free_per_cm": [420, 410, 390, 362, 335, 188, 169, 166, 143, 108], "adsorbed_per_cm": [420, 409, 383, 356, 333, 189, 169, 167, 142, 111], "change_of_zero_point_energy_on_adsorption_eV": 0.01}, "structure": {"about": "In Å, from the slab's nearest atom, with z along the outward normal.", "cell_ang": [[12.693, 0.0, 0.0], [-6.346, 10.992, 0.0], [0.0, 0.0, 24.0]], "adsorbate": ["W 0.29 -3.50 4.23", "Cl -1.49 -4.50 3.15", "Cl 1.69 -4.88 3.16", "Cl 2.10 -2.49 5.25", "Cl -0.14 -1.59 3.14", "Cl -0.59 -4.00 6.21"], "nearest_atoms_of_the_slab": ["S 0.00 0.00 0.00", "S 3.18 -5.50 0.00", "S -1.59 -2.75 0.00", "S 0.00 -5.50 0.00", "S -3.17 -5.50 0.00", "S 1.59 -2.75 0.00", "S 1.59 -8.25 0.00", "S -3.17 0.00 0.00", "Mo 0.00 -1.83 -1.55", "Mo -1.59 -4.58 -1.55"]}}, "orbital_levels_from_the_vacuum_eV": {"about": "A thin slab's edges differ from a thick crystal's, and may be those of either face. An empty level within 1.2 eV of the vacuum is left out.", "r²SCAN+rVV10": {"clean_slab_over_the_whole_zone": {"highest_filled": -6.16, "lowest_empty": -4.4}, "free_adsorbate": {"highest_filled": -5.87, "lowest_empty": -5.34}, "clean_slab_on_the_mesh": {"highest_filled": -6.19, "lowest_empty": -4.34}, "with_the_adsorbate_on_the_mesh": {"highest_filled": -5.78, "lowest_empty": -5.25, "shares_of_those_on_the_adsorbate": [0.98, 0.98]}}, "HSE06": {"clean_slab_over_the_whole_zone": {"highest_filled": -6.38, "lowest_empty": -4.23}, "free_adsorbate": {"highest_filled": -6.64, "lowest_empty": -5.09}, "clean_slab_on_the_mesh": {"highest_filled": -6.44, "lowest_empty": -4.16}, "with_the_adsorbate_on_the_mesh": {"highest_filled": -6.31, "lowest_empty": -4.98, "shares_of_those_on_the_adsorbate": [0.0, 0.99]}}}, "runs_below": "They are those on the slab with its adsorbate, and any that ran out of memory. The references' had like inputs, and are left out with their warnings. The first steps were stopped after six on purpose, which the DFT code can call a failure.", "run_times": ["relaxations with a learned potential, and not DFT (54 atoms): 4 s on one shared H100.", "search for poses with the learned potential PET-MAD-S 1.6.0 and D3 (54 atoms): 460 s on 16 vCPUs (AMD EPYC).", "r²SCAN+rVV10 first steps from several poses in the DFT code, 3 runs (54 atoms): 682 to 1,335 s each on 8 vCPUs (AMD EPYC).", "r²SCAN+rVV10 relaxation, 4 runs (54 atoms): 127 to 1,456 s each on 8 vCPUs (AMD EPYC, Intel Xeon).", "run in the DFT code that needed more memory: 384 s on 8 vCPUs (AMD EPYC).", "r²SCAN+rVV10 forces at displaced structures, for vibrations, in the DFT code (54 atoms): 2,173 s on 16 vCPUs (AMD EPYC).", "r²SCAN+rVV10 single point, 2 runs (54 atoms): 637 to 846 s each on 8 vCPUs (AMD EPYC, Intel Xeon).", "rev-vdW-DF2 and RPBE single points (54 atoms): 523 s on 8 vCPUs (AMD EPYC).", "HSE06 single point (54 atoms): 59 s on one H200.", "ωB97M-V single point (54 atoms): 182 s on one H200."]}